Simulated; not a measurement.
{"formula": "C18H18FNO", "space_group": "P-1", "property": "electric field gradients and quadrupole couplings", "method": {"name": "r²SCAN+rVV10", "program": "dft", "known_error": "In our tests on 74 crystals, 83 quadrupole couplings of various elements lay typically 10% from the measured ones, and within 25% four times in five, though small ones can be far off."}, "notes": ["The gradients are for atoms at rest. Vzz is the tensor's principal value of largest size. A coupling is the size of eQVzz/h, for the isotope's tabulated quadrupole moment Q (Stone, IAEA, INDC(NDS)-0833, 2021). A site's number counts its element's sites in the structure's order.", "Our tests had no ²H, and no ¹⁴N in a molecule. Where water or a CH₃, NH₃ or NH₄ group turns, a measured coupling is an average, and can be far smaller.", "The remaining notes are on the crystal's structure and ground state.", "In a crystal of molecules, the gap in r²SCAN+rVV10 was typically 35 to 45% narrower than by G₀W₀ in our tests."], "caution": "Some of these results are doubtful; see the notes after them.", "structure": {"cell": {"a": 8.147, "b": 9.438, "c": 9.668, "alpha": 67.29, "beta": 80.05, "gamma": 79.12}, "sites": [["C", "2i", 0.0034, 0.0825, 0.1397], ["C", "2i", 0.0692, 0.2091, 0.0267], ["C", "2i", 0.1117, 0.9631, 0.2333], ["C", "2i", 0.1186, 0.1916, 0.6501], ["C", "2i", 0.1396, 0.326, 0.3645], ["C", "2i", 0.1755, 0.3153, 0.5045], ["C", "2i", 0.182, 0.9303, 0.845], ["C", "2i", 0.2009, 0.4385, 0.2325], ["C", "2i", 0.2408, 0.039, 0.6865], ["C", "2i", 0.24, 0.2147, 0.0065], ["C", "2i", 0.2557, 0.96, 0.573], ["C", "2i", 0.2734, 0.4192, 0.5097], ["C", "2i", 0.2847, 0.9731, 0.2085], ["C", "2i", 0.293, 0.7047, 0.7858], ["C", "2i", 0.3007, 0.5403, 0.238], ["C", "2i", 0.3375, 0.5291, 0.3775], ["C", "2i", 0.3501, 0.099, 0.0956], ["C", "2i", 0.3619, 0.8014, 0.6282], ["H", "2i", -0.0139, 0.3013, 0.9544], ["H", "2i", 0.0641, 0.2456, 0.3589], ["H", "2i", 0.118, 0.2344, 0.7412], ["H", "2i", 0.1327, 0.7431, 0.3848], ["H", "2i", 0.1303, 0.946, 0.5577], ["H", "2i", 0.1724, 0.4453, 0.1244], ["H", "2i", 0.168, 0.677, 0.7851], ["H", "2i", 0.2008, 0.9777, 0.9273], ["H", "2i", 0.2985, 0.4134, 0.6186], ["H", "2i", 0.31, 0.0329, 0.4626], ["H", "2i", 0.3477, 0.6275, 0.1347], ["H", "2i", 0.3649, 0.066, 0.6897], ["H", "2i", 0.3685, 0.881, 0.2804], ["H", "2i", 0.3635, 0.7393, 0.5528], ["H", "2i", 0.375, 0.5963, 0.8323], ["H", "2i", 0.4167, 0.6066, 0.3833], ["H", "2i", 0.4829, 0.1095, 0.0778], ["H", "2i", 0.4926, 0.8134, 0.6298], ["O", "2i", 0.2833, 0.783, 0.8879], ["N", "2i", 0.0486, 0.8404, 0.3524], ["F", "2i", 0.3027, 0.3382, 0.8942]], "relaxed_in": "r²SCAN+rVV10", "starting_structure": "a measured one from the Crystallography Open Database"}, "values": {"sites": {"C1": {"Vzz_1e21_V_per_m2": 1.7, "asymmetry": 0.18}, "C2": {"Vzz_1e21_V_per_m2": 2.2, "asymmetry": 0.11}, "C3": {"Vzz_1e21_V_per_m2": -2.43, "asymmetry": 0.71}, "C4": {"Vzz_1e21_V_per_m2": 2.21, "asymmetry": 0.25}, "C5": {"Vzz_1e21_V_per_m2": 2.98, "asymmetry": 0.08}, "C6": {"Vzz_1e21_V_per_m2": 2.73, "asymmetry": 0.38}, "C7": {"Vzz_1e21_V_per_m2": 3.4, "asymmetry": 0.31}, "C8": {"Vzz_1e21_V_per_m2": 3.07, "asymmetry": 0.14}, "C9": {"Vzz_1e21_V_per_m2": 0.48, "asymmetry": 0.7}, "C10": {"Vzz_1e21_V_per_m2": 4.54, "asymmetry": 0.79}, "C11": {"Vzz_1e21_V_per_m2": -0.62, "asymmetry": 0.75}, "C12": {"Vzz_1e21_V_per_m2": 2.81, "asymmetry": 0.18}, "C13": {"Vzz_1e21_V_per_m2": 1.76, "asymmetry": 0.31}, "C14": {"Vzz_1e21_V_per_m2": 3.91, "asymmetry": 0.2}, "C15": {"Vzz_1e21_V_per_m2": 3.22, "asymmetry": 0.04}, "C16": {"Vzz_1e21_V_per_m2": 2.8, "asymmetry": 0.24}, "C17": {"Vzz_1e21_V_per_m2": 2.48, "asymmetry": 0.14}, "C18": {"Vzz_1e21_V_per_m2": -0.33, "asymmetry": 0.43}, "H1": {"Vzz_1e21_V_per_m2": 2.86, "asymmetry": 0.05, "isotope": "2H", "quadrupole_coupling_size_MHz": 0.198, "highest_NQR_line_MHz": 0.151}, "H2": {"Vzz_1e21_V_per_m2": 2.86, "asymmetry": 0.05, "isotope": "2H", "quadrupole_coupling_size_MHz": 0.198, "highest_NQR_line_MHz": 0.151}, "H3": {"Vzz_1e21_V_per_m2": 2.55, "asymmetry": 0.04, "isotope": "2H", "quadrupole_coupling_size_MHz": 0.176, "highest_NQR_line_MHz": 0.134}, "H4": {"Vzz_1e21_V_per_m2": 3.6, "asymmetry": 0.19, "isotope": "2H", "quadrupole_coupling_size_MHz": 0.248, "highest_NQR_line_MHz": 0.198}, "H5": {"Vzz_1e21_V_per_m2": 2.69, "asymmetry": 0.01, "isotope": "2H", "quadrupole_coupling_size_MHz": 0.186, "highest_NQR_line_MHz": 0.14}, "H6": {"Vzz_1e21_V_per_m2": 2.88, "asymmetry": 0.05, "isotope": "2H", "quadrupole_coupling_size_MHz": 0.199, "highest_NQR_line_MHz": 0.152}, "H7": {"Vzz_1e21_V_per_m2": 2.61, "asymmetry": 0.06, "isotope": "2H", "quadrupole_coupling_size_MHz": 0.18, "highest_NQR_line_MHz": 0.138}, "H8": {"Vzz_1e21_V_per_m2": 2.61, "asymmetry": 0.06, "isotope": "2H", "quadrupole_coupling_size_MHz": 0.18, "highest_NQR_line_MHz": 0.138}, "H9": {"Vzz_1e21_V_per_m2": 2.81, "asymmetry": 0.07, "isotope": "2H", "quadrupole_coupling_size_MHz": 0.195, "highest_NQR_line_MHz": 0.149}, "H10": {"Vzz_1e21_V_per_m2": 2.76, "asymmetry": 0.02, "isotope": "2H", "quadrupole_coupling_size_MHz": 0.191, "highest_NQR_line_MHz": 0.144}, "H11": {"Vzz_1e21_V_per_m2": 2.79, "asymmetry": 0.06, "isotope": "2H", "quadrupole_coupling_size_MHz": 0.193, "highest_NQR_line_MHz": 0.147}, "H12": {"Vzz_1e21_V_per_m2": 2.69, "asymmetry": 0.01, "isotope": "2H", "quadrupole_coupling_size_MHz": 0.186, "highest_NQR_line_MHz": 0.14}, "H13": {"Vzz_1e21_V_per_m2": 2.91, "asymmetry": 0.09, "isotope": "2H", "quadrupole_coupling_size_MHz": 0.201, "highest_NQR_line_MHz": 0.155}, "H14": {"Vzz_1e21_V_per_m2": 2.8, "asymmetry": 0.02, "isotope": "2H", "quadrupole_coupling_size_MHz": 0.193, "highest_NQR_line_MHz": 0.146}, "H15": {"Vzz_1e21_V_per_m2": 2.74, "asymmetry": 0.07, "isotope": "2H", "quadrupole_coupling_size_MHz": 0.189, "highest_NQR_line_MHz": 0.145}, "H16": {"Vzz_1e21_V_per_m2": 2.89, "asymmetry": 0.05, "isotope": "2H", "quadrupole_coupling_size_MHz": 0.2, "highest_NQR_line_MHz": 0.152}, "H17": {"Vzz_1e21_V_per_m2": 2.84, "asymmetry": 0.08, "isotope": "2H", "quadrupole_coupling_size_MHz": 0.196, "highest_NQR_line_MHz": 0.151}, "H18": {"Vzz_1e21_V_per_m2": 2.72, "asymmetry": 0.02, "isotope": "2H", "quadrupole_coupling_size_MHz": 0.188, "highest_NQR_line_MHz": 0.142}, "O": {"Vzz_1e21_V_per_m2": -18.3, "asymmetry": 0.96, "isotope": "17O", "quadrupole_coupling_size_MHz": 11.3, "highest_NQR_line_MHz": 3.01}, "N": {"Vzz_1e21_V_per_m2": -10.2, "asymmetry": 0.14, "Vzz_axis": "at 75° to the line to its nearest atom, an H", "isotope": "14N", "quadrupole_coupling_size_MHz": 5.05, "highest_NQR_line_MHz": 3.96}, "F": {"Vzz_1e21_V_per_m2": 27.4, "asymmetry": 0.13}}}, "ground_state": {"method": "r²SCAN+rVV10", "program": "dft", "energy_above_hull_meV_per_atom": 190, "magnetic_order": "none"}, "notes_on_the_results": {"notes": ["By Löwdin's projections, N's p orbital along the axis of Vzz holds 1.70 electrons, and the two across it 1.20 each on average. These counts move charge from anions to cations, so they compare only between sites with like neighbours, and to about 0.03 electron. In our tests such counts followed large changes of a gradient, but not always those of about 10%.", "Where the asymmetry is near 1, Vzz's sign and axis say little.", "The remaining notes are on the crystal's structure and ground state.", "Its volume ends 7% smaller than in the measured structure from which it began. The calculation leaves out thermal and zero-point expansion."]}, "run_times": {"this_property": ["r²SCAN+rVV10 single point with electric field gradients (78 atoms, 64 k-points): 16 s on 16 vCPUs (AMD EPYC).", "r²SCAN+rVV10 single point (78 atoms, 64 k-points): 79 s on 16 vCPUs (Intel Xeon).", "Together these used 25 vCPU-minutes."]}}